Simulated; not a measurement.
{"formula": "Ag2Bi2SeS3", "space_group": "Imm2", "property": "orbital make-up of the electronic states", "method": {"name": "r²SCAN, with Löwdin's projections of the states", "program": "our DFT code", "known_error": "In our tests on 61 crystals, our DFT code and VASP agreed within 0.05 eV on a centre and 1 point on a share nine times in ten, but another choice of orbitals often changes a share by 10 to 60% of itself, and typically moves a centre by 0.1 eV, or by 0.3 for an early metal's d and 0.7 for a metal's p."}, "notes": ["Our DFT code projects the states on free atoms' orbitals, made orthogonal by Löwdin's method, and our own script averages over energy, so counts and shares are approximate.", "A shell's centre is the mean energy of the middle 80% of its filled states, over all its element's atoms, and its marks are the means around their 10% and 90% points. Its count includes its share of the bonds, so a formally empty shell has one too.", "The shares of the highest filled and the lowest empty state are means over any states that are degenerate with them. Those within 0.3 eV can differ, since a flatter band nearby can outweigh that state.", "The rest of the states lies in shells that aren't named, such as most elements' outer s, or in no orbital, as between the atoms. Most metals' empty p shells aren't projected on, so their neighbours' counts and shares take in part of that weight.", "These states are calculated without spin–orbit coupling, which would split Bi 6p and Se 4p, and could mix or swap the make-up of the band edges.", "The remaining notes are on the crystal's structure and ground state.", "r²SCAN puts Cu's and Ag's filled d levels too high, so such a compound's gap is typically 0.6 to 1.1 eV too narrow, and can close.", "With spin–orbit coupling a gap in r²SCAN is usually too narrow, so it needn't be nearer the real one than the gap without."], "values": {"filled_shells": {"Ag 4d": {"electrons_per_atom": 9.9, "centre_eV": -3.37, "lower_mark_eV": -4.4, "upper_mark_eV": -2.0}, "Bi 6s": {"electrons_per_atom": 1.9, "centre_eV": -10.92, "lower_mark_eV": -14.4, "upper_mark_eV": -4.1}, "Bi 6p": {"electrons_per_atom": 2.2, "centre_eV": null, "lower_mark_eV": null, "upper_mark_eV": -1.9}, "Se 4p": {"electrons_per_atom": 4.7, "centre_eV": -3.08, "lower_mark_eV": -5.6, "upper_mark_eV": -0.9}, "S 3p": {"electrons_per_atom": 4.8, "centre_eV": -3.22, "lower_mark_eV": -5.6, "upper_mark_eV": -1.1}}, "shares_within_0.3_eV_of_the_valence_band_top_percent": {"S 3p": 41, "Ag 4d": 24, "Se 4p": 20, "Bi 6p": 9, "Bi 6s": 2, "the rest": 4}, "shares_within_0.3_eV_of_the_conduction_band_bottom_percent": {"Bi 6p": 70, "S 3p": 9, "Se 4p": 4, "Ag 4d": 3, "the rest": 14}, "shares_of_the_highest_filled_state_percent": {"Se 4p": 33, "S 3p": 27, "Ag 4d": 18, "Bi 6p": 12, "Bi 6s": 7, "the rest": 4}, "shares_of_the_lowest_empty_state_percent": {"Bi 6p": 74, "S 3p": 4, "Se 4p": 4, "Ag 4d": 2, "the rest": 15}}, "structure": {"cell": {"a": 5.582, "b": 5.706, "c": 11.679}, "sites": [["Ag", "2a", 0, 0, 0], ["Ag", "2b", 0, 0.5, 0.2339], ["Bi", "2a", 0, 0, 0.4938], ["Bi", "2b", 0, 0.5, 0.7462], ["Se", "2a", 0, 0, 0.7532], ["S", "2a", 0, 0, 0.2587], ["S", "2b", 0, 0.5, 0.5105], ["S", "2b", 0, 0.5, 0.9956]], "relaxed_in": "r²SCAN", "starting_structure": "a calculated one from the Materials Project"}, "ground_state": {"method": "r²SCAN", "program": "our DFT code", "energy_above_hull_meV_per_atom": 49, "magnetic_order": "none"}, "notes_on_the_results": {"notes": ["Part of Bi 6p lies far down, among the s bands, which pull its lower mark down to −13.1 eV, and can pull its centre too, which comes out at −5.16 eV, so neither is given as a value.", "Energies are from the valence-band top, and states are counted down to −12 eV, or −17 for Bi 6s, Bi 6p, Se 4p and S 3p. A shell may have gaps between its marks, so its centre is a mean and needn't be a level. Weight in a distant band can pull a mark far out, and the centre too.", "The remaining notes are on the crystal's structure and ground state.", "Spin–orbit coupling takes the ground state's density of states at the Fermi level from 0.00 to 0.03 per eV per atom."]}, "run_times": {"this_property": ["Our DFT code, r²SCAN single point with density of states (8 atoms, 6×6×6 k-mesh, 11×11×11 k-mesh for the density of states): 27 s on 16 vCPUs (AMD EPYC)."]}}